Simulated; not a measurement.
{"defect": "a vacancy of Ga", "place": "8.1 Å into the In₀.₅Ga₀.₅As from interface 1, the (001) interface of In₀.₅Ga₀.₅As under InP", "stack": "In₀.₅Ga₀.₅As on InP(001)", "series": ["the Ga vacancy in a stack of In₀.₅Ga₀.₅As on InP(001), by its depth at interface 1, the (001) interface of In₀.₅Ga₀.₅As under InP"], "model": "The clean cell has 192 atoms and is 11.8 × 11.8 Å in the plane. It repeats 19 Å of In₀.₅Ga₀.₅As and 16 Å of InP, with no vacuum. The cell is a coherent (001) superlattice of 19 Å of In₀.₅Ga₀.₅As and 16 Å of InP, with InP's r²SCAN lattice constant in the plane (a = 5.907 Å). The In₀.₅Ga₀.₅As is stretched by 0.3%. An alloy is ordered, so that each site's four neighbours have their sublattice's mean composition, and its band edges differ somewhat from a random one's. Both interfaces have In–As bonds. It was built from the ideal lattices, and r²SCAN relaxed its atoms and its period.", "method": "Plane-wave PAW DFT in our DFT code, with waves that fade out about a cutoff of 510 eV and end at 561, the one k-point (¼, ¼, ¼) and 0.01 eV of Gaussian smearing. The meta-GGA r²SCAN and the screened hybrid HSE06 each relaxed all the atoms, at a fixed lattice. The learned potential PET-MAD, which knows no charge, relaxed 70 starts near this site and proposed 32 forms. Rough neutral single points, and then the relaxed states' orbitals, suggested which charges could be stable with the Fermi level between about -0.2 and 1.2 eV on HSE06's scale below. No charge past ±4 was tried, nor past ±2 in a cell that differs from the clean one only by an O atom or an added H. r²SCAN relaxed the likeliest forms, and some that were built by rule, with the charge +3, +2, +1, 0, −1, −2 or −3. In each charge that it held, it also relaxed any new form among the lowest two that another learned potential found from those forms and 32 or more distortions. That search had two rounds, whose starts and forms are counted together, repeats included. The second had more and other distortions, and handed up to twice as many forms to r²SCAN. HSE06 relaxed the lowest of them and further starts, with the charge +3, +2, +1, 0, −1, −2 or −3. Each charge's lowest state was then solved again, in every functional, with a free spin and a search for lower electronic states. A charge counts only if it stays at the defect. Its periodic images are removed by this study's own solution of Komsa and Pasquarello's model, with a Gaussian charge and a fitted dipole between layers of calculated permittivity, lined up at the far atoms. As a check, HSE06 relaxed each state again in a cell of twice the area, without that search. A layer's band edges are calculated apart, in the same functional on a k-mesh, and lined up by the potential at its inner atoms. They are the bulk material's, and lack a thin layer's confinement, though a monolayer's are those of the lone sheet. A crystal's have r²SCAN's shift from spin–orbit coupling, which nothing else has, and a glass's lie in the tails of its bands. No energy has vibrations or temperature.", "known_errors": "Against 10 measured levels of dangling bonds at Si and SiC under SiO₂, HSE06 was 0.58 eV off on average (28% of the gap). That failed our check, as it did no better between like cases than predicting no change. On Si its +1/0 levels were on average 0.31 eV too low (28%), and its 0/−1 levels 0.13 eV too high (12%). On SiC those of a C adatom over a second-layer C, which may not be the measured centre, were 2.01 eV too high (62%). Against 46 measured levels of main-group defects in bulk crystals, placed in the middle of such stacks' channels, HSE06 gave a value for 43, and was 0.13 eV off on average (7% of the gap). That missed our marks, but beat predicting no change between like cases. Against 24 measured levels of transition metals placed likewise, HSE06 was 0.18 eV off on average (13% of the gap). That passed our check. Against 7 measured valence offsets of heterojunctions, HSE06 was 0.12 eV off on average (23% of their size). That missed our marks, but beat predicting no change between like cases. HSE06's isotropic hyperfine couplings were a median of 22% from 9 measured ones. That missed our marks, but beat predicting no change between like cases. This stack's HSE06 barrier for holes from In₀.₅Ga₀.₅As into InP, as a mean over its interfaces, is 0.11 eV (33%) over the median of 3 laboratories' measurements. A 4×4 k-mesh moved r²SCAN's formation energies of seven defects by up to 0.03 eV (about 1%) in a stack on Si that is 12 Å wide, and a Si vacancy's by 0.18 eV (about 5%) in one of 11 Å. The search for forms had one round unless the method says two, and it can miss a lower one, above all in a glass. After one round, a harder search put some charge over 0.1 eV lower in r²SCAN in 18 of 70 random defects, by 0.55 eV on average (19% of those formation energies) and up to 1.3. After two, a third round did so in 8 of 50 others, by 0.47 eV on average (23% of those formation energies) and up to 1.0. A state with fewer than two unpaired electrons had our DFT code's light search for lower electronic states, and its standard one lowered none of 180 such states. In 139 defects, VASP's r²SCAN levels on the same structures differed by 0.02 eV on average (0.8% of the first layer's HSE06 gap).", "notes": ["In HSE06's charge +3, +2, +1 and 0 a neighbouring As has moved into the vacant site and left its own, which makes another defect. So a level between such a charge and another joins two different defects.", "A cell of twice the area moves HSE06's energy of charge +1 by +0.17 eV, so the values aren't converged to better than that.", "HSE06's charge −1 has opposed spins, and is a broken-symmetry state.", "At a level outside the gap of In₀.₅Ga₀.₅As, one of the two charges would in time give its carrier to those bands. It stays at the defect here, since this thin cell's gap is wider or its own atoms hold it."], "conventions": "Edges, levels and orbitals count from each functional's own valence edge of In₀.₅Ga₀.₅As, where that layer comes nearest to the defect. A formation energy has the Fermi level there, and exchanges atoms with α-Ga. A solid element has its r²SCAN structure, a dense k-mesh, and no spin unless it's Cr, Mn, Fe, Co or Ni. A hybrid's energy for a metal is a doubtful zero, as the program often warned there of an unstable state, and its search lowered Co and Ni by 0.1 to 0.3 eV an atom. Atoms keep their numbers in the clean stack. The near atoms' places count from the defect's centre, with z across the layers. Each is at its periodic image nearest that, so a bond may cross the cell's edge. An IAO charge is an atom's charge in our DFT code's intrinsic atomic orbitals. A distortion includes any shift of whole layers against each other, which so small a cell can exaggerate.", "the_site_in_the_clean_stack_in_HSE06": {"atoms": [{"atom": "Ga63", "bonds_angstrom": ["As 2.488", "As 2.488", "As 2.488", "As 2.489"], "bond_angles_degrees": [107.2, 107.4, 107.4, 108.1, 113.4, 113.4], "iao_charge": 0.11}], "distances_between_its_neighbours_angstrom": [4.01, 4.01, 4.01, 4.03, 4.16, 4.16]}, "band_edges_eV": {"HSE06": {"In₀.₅Ga₀.₅As": {"valence": 0.0, "conduction": 0.51}, "InP": {"valence": -0.47, "conduction": 0.86}}, "HISS": {"In₀.₅Ga₀.₅As": {"valence": 0.0, "conduction": 0.83}, "InP": {"valence": -0.5, "conduction": 1.2}}, "TASK": {"In₀.₅Ga₀.₅As": {"valence": 0.0, "conduction": 0.82}, "InP": {"valence": -0.47, "conduction": 1.31}}, "r²SCAN": {"In₀.₅Ga₀.₅As": {"valence": 0.0, "conduction": 0.19}, "InP": {"valence": -0.42, "conduction": 0.58}}, "G₀W₀ from HSE06, in the bulk crystal, on HSE06's scale, with no like correction to the defect's levels": {"known_error": "G₀W₀'s edges aren't shown to be better than the hybrids'. It has no vertex terms or vibrations, its gap of Si is 1.41 eV, or 26% over the 1.12 measured at room temperature, and a start from r²SCAN made seven crystals' gaps 6 to 15% narrower.", "In₀.₅Ga₀.₅As": {"valence": -0.54, "conduction": 0.13}, "InP": {"valence": -1.03, "conduction": 0.44}}}, "lowest held charges as the Fermi level rises through the gap of In₀.₅Ga₀.₅As": {"HSE06": ["+1"], "HISS": ["+1", "−3"], "TASK": ["+1", "−2", "−3"], "r²SCAN": ["+1"]}, "charge_transition_levels": [{"charges": "+3/+2", "eV": {"HSE06": 0.15, "HISS": 0.37, "TASK": -0.07}, "against In₀.₅Ga₀.₅As": {"in the gap": ["HSE06", "HISS"], "under the valence edge": ["TASK"]}, "in_HSE06": {"both_charges_can_be_the_lowest": false, "from the edges of In₀.₅Ga₀.₅As, eV": {"over_valence": 0.15, "under_conduction": 0.36}, "from the edges of InP, eV": {"over_valence": 0.62, "under_conduction": 0.7}, "at the fixed atoms of charge +3": {"vertical_level_eV": 0.7, "relaxation_energy_eV": 0.55}, "eV in a cell of twice the area": 0.1}}, {"charges": "+3/+1", "eV": {"HSE06": -0.2, "HISS": -0.02, "TASK": -0.37, "r²SCAN": -0.43}, "against In₀.₅Ga₀.₅As": {"under the valence edge": ["HSE06", "HISS", "TASK", "r²SCAN"]}, "in_HSE06": {"both_charges_can_be_the_lowest": true, "mass_weighted_distortion_angstrom_root_u": 34.0, "note": "The two charges differ in their bonds, so the distortion and any relaxation energy include that rebonding, which may have a barrier.", "from the edges of In₀.₅Ga₀.₅As, eV": {"over_valence": -0.2, "under_conduction": 0.71}, "from the edges of InP, eV": {"over_valence": 0.26, "under_conduction": 1.06}, "eV in a cell of twice the area": -0.14}}, {"charges": "+2/+1", "eV": {"HSE06": -0.55, "HISS": -0.41, "TASK": -0.67}, "against In₀.₅Ga₀.₅As": {"under the valence edge": ["HSE06", "HISS", "TASK"]}, "in_HSE06": {"both_charges_can_be_the_lowest": false, "mass_weighted_distortion_angstrom_root_u": 34.8, "note": "The two charges differ in their bonds, so the distortion and any relaxation energy include that rebonding, which may have a barrier.", "from the edges of In₀.₅Ga₀.₅As, eV": {"over_valence": -0.55, "under_conduction": 1.07}, "from the edges of InP, eV": {"over_valence": -0.09, "under_conduction": 1.41}, "at the fixed atoms of charge +2": {"vertical_level_eV": 0.08, "relaxation_energy_eV": 0.63}, "eV in a cell of twice the area": -0.39}}, {"charges": "+1/0", "eV": {"HSE06": 0.94, "HISS": 1.15, "TASK": 0.83, "r²SCAN": 0.67}, "against In₀.₅Ga₀.₅As": {"over the conduction edge": ["HSE06", "HISS", "TASK", "r²SCAN"]}, "in_HSE06": {"both_charges_can_be_the_lowest": false, "mass_weighted_distortion_angstrom_root_u": 5.6, "from the edges of In₀.₅Ga₀.₅As, eV": {"over_valence": 0.94, "under_conduction": -0.42}, "from the edges of InP, eV": {"over_valence": 1.4, "under_conduction": -0.08}, "at the fixed atoms of charge +1": {"vertical_level_eV": 1.25, "relaxation_energy_eV": 0.31}, "at the fixed atoms of charge 0": {"vertical_level_eV": 0.56, "relaxation_energy_eV": 0.37}, "eV in a cell of twice the area": 0.84}}, {"charges": "+1/−3", "eV": {"HSE06": 0.56, "HISS": 0.71, "TASK": 0.43, "r²SCAN": 0.32}, "against In₀.₅Ga₀.₅As": {"over the conduction edge": ["HSE06", "r²SCAN"], "in the gap": ["HISS", "TASK"]}, "in_HSE06": {"both_charges_can_be_the_lowest": true, "mass_weighted_distortion_angstrom_root_u": 23.3, "note": "The two charges differ in their bonds, so the distortion and any relaxation energy include that rebonding, which may have a barrier.", "from the edges of In₀.₅Ga₀.₅As, eV": {"over_valence": 0.56, "under_conduction": -0.05}, "from the edges of InP, eV": {"over_valence": 1.03, "under_conduction": 0.29}, "eV in a cell of twice the area": 0.52}}, {"charges": "0/−1", "eV": {"HSE06": 0.58, "HISS": 0.6, "TASK": 0.22, "r²SCAN": 0.19}, "against In₀.₅Ga₀.₅As": {"over the conduction edge": ["HSE06", "r²SCAN"], "in the gap": ["HISS", "TASK"]}, "in_HSE06": {"both_charges_can_be_the_lowest": false, "mass_weighted_distortion_angstrom_root_u": 21.7, "note": "The two charges differ in their bonds, so the distortion and any relaxation energy include that rebonding, which may have a barrier.", "from the edges of In₀.₅Ga₀.₅As, eV": {"over_valence": 0.58, "under_conduction": -0.06}, "from the edges of InP, eV": {"over_valence": 1.04, "under_conduction": 0.28}, "eV in a cell of twice the area": 0.63}}, {"charges": "−1/−2", "eV": {"HSE06": 0.21, "HISS": 0.42, "TASK": 0.15, "r²SCAN": 0.05}, "against In₀.₅Ga₀.₅As": {"in the gap": ["HSE06", "HISS", "TASK", "r²SCAN"]}, "in_HSE06": {"both_charges_can_be_the_lowest": false, "from the edges of In₀.₅Ga₀.₅As, eV": {"over_valence": 0.21, "under_conduction": 0.31}, "from the edges of InP, eV": {"over_valence": 0.67, "under_conduction": 0.65}, "at the fixed atoms of charge −1": {"vertical_level_eV": 0.33, "relaxation_energy_eV": 0.12}, "at the fixed atoms of charge −2": {"vertical_level_eV": 0.1, "relaxation_energy_eV": 0.11}, "eV in a cell of twice the area": 0.19}}, {"charges": "−2/−3", "eV": {"HSE06": 0.53, "HISS": 0.69, "TASK": 0.51, "r²SCAN": 0.38}, "against In₀.₅Ga₀.₅As": {"over the conduction edge": ["HSE06", "r²SCAN"], "in the gap": ["HISS", "TASK"]}, "in_HSE06": {"both_charges_can_be_the_lowest": false, "from the edges of In₀.₅Ga₀.₅As, eV": {"over_valence": 0.53, "under_conduction": -0.02}, "from the edges of InP, eV": {"over_valence": 1.0, "under_conduction": 0.32}, "at the fixed atoms of charge −2": {"vertical_level_eV": 0.68, "relaxation_energy_eV": 0.14}, "at the fixed atoms of charge −3": {"vertical_level_eV": 0.42, "relaxation_energy_eV": 0.12}, "eV in a cell of twice the area": 0.44}}], "U = E(q+1) + E(q−1) − 2E(q), in eV, by q": {"+2": {"HSE06": -0.7, "HISS": -0.78, "TASK": -0.6}, "+1": {"HSE06": 1.49, "HISS": 1.55, "TASK": 1.5}, "0": {"HSE06": -0.36, "HISS": -0.55, "TASK": -0.61, "r²SCAN": -0.48}, "−1": {"HSE06": -0.37, "HISS": -0.18, "TASK": -0.06, "r²SCAN": -0.14}, "−2": {"HSE06": 0.32, "HISS": 0.27, "TASK": 0.36, "r²SCAN": 0.33}}, "charge_states": [{"charge": "+3", "formation_energy_eV": {"HSE06": 3.03, "HISS": 3.02, "r²SCAN": 3.64}, "in_HSE06": {"net_spin_moment_mu_B": 0, "atoms": [{"atom": "As56", "bonds_angstrom": {"As71": 2.467, "As68": 2.498, "As51": 2.5}, "bond_angles_degrees": [103.2, 104.2, 105.6], "iao_charge": 0.11, "iao_charge_in_the_clean_stack": -0.17}, {"atom": "As51", "bonds_angstrom": {"As56": 2.5, "Ga47": 2.527, "In59": 2.652, "In43": 2.659}, "bond_angles_degrees": [106.1, 107.1, 109.3, 109.4, 110.3, 114.3], "iao_charge": -0.09, "iao_charge_in_the_clean_stack": -0.17}, {"atom": "As68", "bonds_angstrom": {"As56": 2.498, "Ga80": 2.531, "In60": 2.656, "In75": 2.668}, "bond_angles_degrees": [106.0, 106.3, 108.2, 109.8, 110.1, 116.0], "iao_charge": -0.09, "iao_charge_in_the_clean_stack": -0.17}, {"atom": "As71", "bonds_angstrom": {"As56": 2.467, "Ga79": 2.513, "In57": 2.647, "In73": 2.666}, "bond_angles_degrees": [104.2, 106.1, 106.9, 109.3, 110.0, 119.3], "iao_charge": -0.09, "iao_charge_in_the_clean_stack": -0.17}, {"atom": "In41", "bonds_angstrom": {"As34": 2.565, "As39": 2.565, "As49": 2.567}, "bond_angles_degrees": [115.3, 118.6, 119.0], "iao_charge": 0.37, "iao_charge_in_the_clean_stack": 0.24}, {"atom": "Ga48", "bonds_angstrom": {"As40": 2.404, "As36": 2.412, "As52": 2.419}, "bond_angles_degrees": [118.0, 118.2, 120.3], "iao_charge": 0.24, "iao_charge_in_the_clean_stack": 0.11}, {"atom": "In58", "bonds_angstrom": {"As66": 2.562, "As72": 2.567, "As50": 2.573}, "bond_angles_degrees": [115.0, 118.5, 119.6], "iao_charge": 0.36, "iao_charge_in_the_clean_stack": 0.24}], "distances_across_the_defect_angstrom": {"As56–As71": 2.47, "As56–As68": 2.5, "As56–As51": 2.5, "As68–As71": 3.89, "As51–As71": 3.92, "As51–As68": 3.98}, "new_bonds_angstrom": {"As51–As56": 2.5, "As56–As68": 2.5, "As56–As71": 2.47}, "broken_bonds_angstrom": {"In41–As56": 4.44, "Ga48–As56": 4.68, "As56–In58": 4.43}, "largest_move_of_a_host_atom_angstrom": {"within 5 Å": 2.38, "beyond": 0.15}, "localised_orbitals": [{"eV": 0.67, "spin": "both", "filling": 0.0, "share_on_the_near_atoms": 0.62, "largest_shares": {"In41": 0.15, "In58": 0.14, "Ga48": 0.07, "As56": 0.07}}], "included_correction_for_periodic_images_eV": 0.21, "near_atoms_angstrom": {"As56": [0.15, -0.02, -0.01], "As51": [-1.36, 1.46, -1.35], "As68": [-1.36, -1.33, 1.49], "As71": [1.29, 1.52, 1.54], "In43": [-2.93, -0.03, -2.88], "Ga47": [0.01, 2.93, -2.89], "Ga80": [0.0, -2.87, 2.96], "In60": [-2.94, -2.9, 0.03], "In57": [2.93, 2.97, 0.06], "In59": [-2.97, 2.98, 0.11], "In73": [2.91, 0.03, 3.05], "In75": [-2.99, 0.1, 3.05], "Ga79": [-0.08, 3.04, 3.0], "In58": [3.23, -3.18, 0.28], "In41": [3.25, 0.24, -3.18], "Ga48": [-0.29, -3.33, -3.3], "As39": [1.32, 1.43, -4.38], "As72": [1.31, -4.4, 1.47], "As36": [-1.37, -1.48, -4.41], "As52": [-1.37, -4.43, -1.44], "As66": [4.55, -1.38, 1.53], "As49": [4.58, 1.53, -1.39], "As40": [1.41, -4.53, -4.49], "As34": [4.57, -1.56, -4.44], "As50": [4.57, -4.46, -1.51]}}, "change of HSE06's formation energy in a cell of twice the area, eV": 0.05}, {"charge": "+2", "formation_energy_eV": {"HSE06": 3.18, "HISS": 3.39}, "in_HSE06": {"net_spin_moment_mu_B": 1, "atoms": [{"atom": "As56", "bonds_angstrom": {"As71": 2.468, "As51": 2.497, "As68": 2.498}, "bond_angles_degrees": [104.4, 104.8, 106.0], "iao_charge": 0.13, "iao_charge_in_the_clean_stack": -0.17}, {"atom": "As51", "bonds_angstrom": {"As56": 2.497, "Ga47": 2.524, "In59": 2.657, "In43": 2.662}, "bond_angles_degrees": [106.5, 107.9, 108.8, 108.9, 110.5, 114.0], "iao_charge": -0.09, "iao_charge_in_the_clean_stack": -0.17}, {"atom": "As68", "bonds_angstrom": {"As56": 2.498, "Ga80": 2.526, "In60": 2.661, "In75": 2.663}, "bond_angles_degrees": [106.4, 106.5, 108.8, 109.8, 110.1, 114.9], "iao_charge": -0.1, "iao_charge_in_the_clean_stack": -0.17}, {"atom": "As71", "bonds_angstrom": {"As56": 2.468, "Ga79": 2.51, "In57": 2.656, "In73": 2.667}, "bond_angles_degrees": [103.4, 106.0, 106.4, 110.1, 111.2, 118.5], "iao_charge": -0.1, "iao_charge_in_the_clean_stack": -0.17}, {"atom": "In41", "bonds_angstrom": {"As49": 2.632, "As34": 2.634, "As39": 2.681}, "bond_angles_degrees": [104.3, 105.6, 106.5], "iao_charge": 0.18, "iao_charge_in_the_clean_stack": 0.24}, {"atom": "Ga48", "bonds_angstrom": {"As40": 2.407, "As36": 2.413, "As52": 2.419}, "bond_angles_degrees": [118.1, 118.3, 119.3], "iao_charge": 0.23, "iao_charge_in_the_clean_stack": 0.11}, {"atom": "In58", "bonds_angstrom": {"As66": 2.617, "As50": 2.629, "As72": 2.673}, "bond_angles_degrees": [106.0, 106.4, 108.0], "iao_charge": 0.2, "iao_charge_in_the_clean_stack": 0.24}], "distances_across_the_defect_angstrom": {"As56–As71": 2.47, "As56–As51": 2.5, "As56–As68": 2.5, "As68–As71": 3.92, "As51–As71": 3.93, "As51–As68": 3.99}, "new_bonds_angstrom": {"As51–As56": 2.5, "As56–As68": 2.5, "As56–As71": 2.47}, "broken_bonds_angstrom": {"In41–As56": 3.95, "Ga48–As56": 4.7, "As56–In58": 3.99}, "largest_move_of_a_host_atom_angstrom": {"within 5 Å": 2.42, "beyond": 0.16}, "hirshfeld_spins": {"In41": 0.21, "In58": 0.18, "As34": 0.07, "As50": 0.06}, "hyperfine_couplings_MHz": [{"atom": "In41", "isotope": "In-115", "isotropic": 718.4, "principal_values": [644.1, 652.9, 858.2]}, {"atom": "In58", "isotope": "In-115", "isotropic": 371.6, "principal_values": [309.2, 316.4, 489.1]}, {"atom": "As56", "isotope": "As-75", "isotropic": 471.3, "principal_values": [463.1, 466.4, 484.4]}, {"atom": "As34", "isotope": "As-75", "isotropic": 18.1, "principal_values": [-7.5, -5.9, 67.8]}], "localised_orbitals": [{"eV": 0.05, "spin": "down", "filling": 0.0, "share_on_the_near_atoms": 0.52, "largest_shares": {"In41": 0.18, "In58": 0.16, "As34": 0.06, "As50": 0.05}}, {"eV": 1.17, "spin": "up", "filling": 0.0, "share_on_the_near_atoms": 0.45, "largest_shares": {"As56": 0.11, "As51": 0.06, "In58": 0.04, "In41": 0.04}}, {"eV": 1.21, "spin": "down", "filling": 0.0, "share_on_the_near_atoms": 0.44, "largest_shares": {"As56": 0.11, "As51": 0.07, "Ga47": 0.04, "As68": 0.04}}], "included_correction_for_periodic_images_eV": 0.09, "near_atoms_angstrom": {"As56": [0.12, 0.01, 0.0], "As68": [-1.38, -1.33, 1.48], "As51": [-1.37, 1.48, -1.35], "As71": [1.3, 1.54, 1.54], "In41": [2.98, -0.25, -2.71], "In58": [3.01, -2.75, -0.18], "Ga80": [0.03, -2.87, 2.9], "Ga47": [0.05, 2.88, -2.9], "In43": [-2.95, -0.05, -2.85], "In60": [-2.95, -2.88, 0.0], "In57": [2.96, 2.97, 0.03], "In73": [2.93, 0.04, 3.01], "In59": [-2.98, 3.02, 0.1], "In75": [-2.99, 0.12, 3.04], "Ga79": [-0.08, 3.07, 2.98], "As39": [1.41, 1.29, -4.23], "As72": [1.4, -4.26, 1.33], "Ga48": [-0.27, -3.33, -3.28], "As36": [-1.37, -1.49, -4.39], "As52": [-1.39, -4.44, -1.45], "As66": [4.52, -1.39, 1.47], "As49": [4.52, 1.46, -1.43], "As34": [4.54, -1.55, -4.38], "As50": [4.54, -4.42, -1.5], "As40": [1.42, -4.55, -4.48]}}, "change of HSE06's formation energy in a cell of twice the area, eV": 0.01}, {"charge": "+1", "formation_energy_eV": {"HSE06": 2.63, "HISS": 2.98, "r²SCAN": 2.78}, "in_HSE06": {"net_spin_moment_mu_B": 0, "atoms": [{"atom": "As56", "bonds_angstrom": {"As68": 2.501, "Ga48": 2.531, "In41": 2.644, "In58": 2.662}, "bond_angles_degrees": [106.0, 107.4, 108.9, 109.4, 111.2, 113.8], "iao_charge": -0.1, "iao_charge_in_the_clean_stack": -0.17}, {"atom": "As51", "bonds_angstrom": {"As68": 2.48, "Ga47": 2.504, "In59": 2.662, "In43": 2.663}, "bond_angles_degrees": [102.3, 105.0, 105.7, 111.4, 112.2, 118.7], "iao_charge": -0.1, "iao_charge_in_the_clean_stack": -0.17}, {"atom": "As68", "bonds_angstrom": {"As51": 2.48, "As71": 2.493, "As56": 2.501}, "bond_angles_degrees": [104.6, 104.9, 106.0], "iao_charge": 0.13, "iao_charge_in_the_clean_stack": -0.17}, {"atom": "As71", "bonds_angstrom": {"As68": 2.493, "Ga79": 2.519, "In57": 2.634, "In73": 2.667}, "bond_angles_degrees": [107.3, 107.4, 107.7, 108.9, 110.5, 114.8], "iao_charge": -0.1, "iao_charge_in_the_clean_stack": -0.17}, {"atom": "In60", "bonds_angstrom": {"As70": 2.676, "As54": 2.688, "As52": 2.749, "In75": 3.023}, "bond_angles_degrees": [97.9, 98.9, 99.6, 100.8, 102.1, 149.0], "iao_charge": 0.11, "iao_charge_in_the_clean_stack": 0.24}, {"atom": "In75", "bonds_angstrom": {"As86": 2.666, "As69": 2.681, "As83": 2.743, "In60": 3.023}, "bond_angles_degrees": [97.7, 100.7, 101.2, 101.3, 101.6, 147.2], "iao_charge": 0.13, "iao_charge_in_the_clean_stack": 0.24}, {"atom": "Ga80", "bonds_angstrom": {"As84": 2.405, "As88": 2.416, "As72": 2.418}, "bond_angles_degrees": [116.5, 118.3, 118.5], "iao_charge": 0.2, "iao_charge_in_the_clean_stack": 0.1}], "distances_across_the_defect_angstrom": {"As51–As68": 2.48, "As68–As71": 2.49, "As56–As68": 2.5, "As51–As71": 3.94, "As56–As51": 3.95, "As56–As71": 3.99}, "new_bonds_angstrom": {"As51–As68": 2.48, "As56–As68": 2.5, "In60–In75": 3.02, "As68–As71": 2.49}, "broken_bonds_angstrom": {"In60–As68": 3.8, "As68–In75": 3.82, "As68–Ga80": 4.63}, "largest_move_of_a_host_atom_angstrom": {"within 5 Å": 2.42, "beyond": 0.22}, "localised_orbitals": [{"eV": 1.22, "spin": "both", "filling": 0.0, "share_on_the_near_atoms": 0.47, "largest_shares": {"As68": 0.12, "As56": 0.07, "As51": 0.05, "In58": 0.04}}], "included_correction_for_periodic_images_eV": 0.03, "near_atoms_angstrom": {"As68": [-0.11, 0.02, 0.03], "As56": [1.39, -1.34, -1.45], "As71": [1.4, 1.48, 1.37], "As51": [-1.29, 1.57, -1.5], "In60": [-2.85, -2.57, 0.46], "In75": [-2.89, -0.44, 2.6], "Ga48": [-0.04, -2.88, -2.86], "Ga79": [-0.06, 2.87, 2.89], "In58": [2.97, -2.87, 0.05], "In43": [-2.95, 0.02, -2.89], "In73": [2.95, -0.04, 2.91], "In59": [-2.96, 2.96, 0.03], "In41": [3.0, 0.12, -2.96], "In57": [2.98, 3.04, -0.05], "Ga47": [0.06, 3.07, -2.97], "As52": [-1.41, -4.18, -1.23], "As83": [-1.43, 1.26, 4.19], "Ga80": [0.22, -3.3, 3.24], "As88": [1.36, -1.52, 4.4], "As72": [1.4, -4.45, 1.46], "As54": [-4.48, -1.46, -1.37], "As69": [-4.49, 1.4, 1.48], "As70": [-4.51, -4.41, 1.47], "As86": [-4.54, -1.54, 4.38], "As84": [-1.43, -4.52, 4.49]}}, "change of HSE06's formation energy in a cell of twice the area, eV": 0.17, "higher_forms_without_the_electronic_search": {"r²SCAN": [{"eV_higher": 0.22, "net_spin_moment_mu_B": 0, "new_bonds_angstrom": {"In41–In58": 2.98, "As51–As56": 2.5, "As56–As68": 2.51, "As56–As71": 2.48}, "broken_bonds_angstrom": {"In41–As56": 3.81, "Ga48–As56": 4.68, "As56–In58": 3.83}}]}}, {"charge": "0", "formation_energy_eV": {"HSE06": 3.57, "HISS": 4.13, "r²SCAN": 3.45}, "in_HSE06": {"net_spin_moment_mu_B": 1, "atoms": [{"atom": "As56", "bonds_angstrom": {"As68": 2.502, "Ga48": 2.525, "In41": 2.64, "In58": 2.677}, "bond_angles_degrees": [107.0, 107.1, 108.4, 109.2, 111.1, 113.6], "iao_charge": -0.1, "iao_charge_in_the_clean_stack": -0.17}, {"atom": "As51", "bonds_angstrom": {"As68": 2.488, "Ga47": 2.501, "In43": 2.66, "In59": 2.667}, "bond_angles_degrees": [102.5, 104.8, 105.6, 111.1, 112.4, 118.9], "iao_charge": -0.11, "iao_charge_in_the_clean_stack": -0.17}, {"atom": "As68", "bonds_angstrom": {"As51": 2.488, "As71": 2.495, "As56": 2.502}, "bond_angles_degrees": [104.3, 104.9, 105.6], "iao_charge": 0.14, "iao_charge_in_the_clean_stack": -0.17}, {"atom": "As71", "bonds_angstrom": {"As68": 2.495, "Ga79": 2.521, "In57": 2.635, "In73": 2.679}, "bond_angles_degrees": [107.2, 107.4, 108.2, 108.7, 109.6, 115.4], "iao_charge": -0.11, "iao_charge_in_the_clean_stack": -0.17}, {"atom": "Ga80", "bonds_angstrom": {"As84": 2.491, "As88": 2.506, "As72": 2.522}, "bond_angles_degrees": [105.2, 105.9, 107.2], "iao_charge": -0.03, "iao_charge_in_the_clean_stack": 0.1}, {"atom": "In60", "bonds_angstrom": {"As70": 2.682, "As54": 2.709, "As52": 2.757, "In75": 2.992}, "bond_angles_degrees": [97.4, 98.1, 98.9, 101.7, 102.4, 149.3], "iao_charge": 0.12, "iao_charge_in_the_clean_stack": 0.24}, {"atom": "In75", "bonds_angstrom": {"As86": 2.667, "As69": 2.698, "As83": 2.746, "In60": 2.992}, "bond_angles_degrees": [97.5, 100.8, 100.9, 101.1, 101.8, 147.3], "iao_charge": 0.15, "iao_charge_in_the_clean_stack": 0.24}], "distances_across_the_defect_angstrom": {"As51–As68": 2.49, "As68–As71": 2.5, "As56–As68": 2.5, "As51–As71": 3.93, "As56–As51": 3.96, "As56–As71": 3.98}, "new_bonds_angstrom": {"As51–As68": 2.49, "As56–As68": 2.5, "In60–In75": 2.99, "As68–As71": 2.5}, "broken_bonds_angstrom": {"In60–As68": 3.76, "As68–In75": 3.79, "As68–Ga80": 4.11}, "largest_move_of_a_host_atom_angstrom": {"within 5 Å": 2.4, "beyond": 0.23}, "hirshfeld_spins": {"Ga80": 0.34, "In60": 0.07, "As72": 0.07, "As88": 0.07}, "hyperfine_couplings_MHz": [{"atom": "Ga80", "isotope": "Ga-69", "isotropic": 2038.9, "principal_values": [1972.5, 1973.5, 2170.6]}, {"atom": "In60", "isotope": "In-115", "isotropic": 780.1, "principal_values": [758.1, 772.6, 809.5]}, {"atom": "As88", "isotope": "As-75", "isotropic": 157.2, "principal_values": [137.1, 141.0, 193.5]}, {"atom": "As72", "isotope": "As-75", "isotropic": 114.7, "principal_values": [92.2, 95.4, 156.6]}], "localised_orbitals": [{"eV": 0.57, "spin": "up", "filling": 1.0, "share_on_the_near_atoms": 0.42, "largest_shares": {"Ga80": 0.26, "In60": 0.07, "As72": 0.07, "As88": 0.06}}, {"eV": 1.36, "spin": "up", "filling": 0.0, "share_on_the_near_atoms": 0.43, "largest_shares": {"As68": 0.12, "As56": 0.07, "As51": 0.04, "As71": 0.03}}, {"eV": 1.37, "spin": "down", "filling": 0.0, "share_on_the_near_atoms": 0.42, "largest_shares": {"As68": 0.11, "As56": 0.05, "As71": 0.04, "As51": 0.03}}], "included_correction_for_periodic_images_eV": -0.01, "near_atoms_angstrom": {"As68": [-0.11, 0.0, 0.05], "As56": [1.39, -1.35, -1.43], "As71": [1.4, 1.47, 1.38], "As51": [-1.29, 1.56, -1.49], "In60": [-2.84, -2.55, 0.48], "In75": [-2.87, -0.45, 2.61], "Ga48": [-0.05, -2.87, -2.85], "Ga79": [-0.06, 2.87, 2.88], "In43": [-2.96, 0.02, -2.87], "In58": [2.94, -2.92, 0.08], "Ga80": [-0.14, -2.95, 2.91], "In73": [2.93, -0.07, 2.95], "In59": [-2.95, 2.97, 0.05], "In41": [2.99, 0.12, -2.93], "In57": [2.98, 3.03, -0.03], "Ga47": [0.06, 3.06, -2.96], "As52": [-1.41, -4.18, -1.22], "As83": [-1.42, 1.26, 4.19], "As88": [1.34, -1.57, 4.39], "As72": [1.36, -4.42, 1.52], "As69": [-4.48, 1.4, 1.48], "As54": [-4.49, -1.47, -1.38], "As84": [-1.36, -4.48, 4.45], "As70": [-4.5, -4.41, 1.48], "As86": [-4.53, -1.56, 4.38]}}, "change of HSE06's formation energy in a cell of twice the area, eV": 0.07, "higher_forms_without_the_electronic_search": {"HSE06": [{"eV_higher": 0.12, "net_spin_moment_mu_B": 1, "new_bonds_angstrom": {"As51–As68": 2.46, "In60–In75": 3.05, "As68–As71": 2.46}, "broken_bonds_angstrom": {"In60–As68": 3.76, "As68–In75": 3.26, "As68–Ga80": 4.59}}], "r²SCAN": [{"eV_higher": 0.04, "net_spin_moment_mu_B": 1, "new_bonds_angstrom": {"In43–In59": 2.96, "As51–As56": 2.5, "As51–As68": 2.48, "As51–As71": 2.51}, "broken_bonds_angstrom": {"In43–As51": 3.83, "Ga47–As51": 4.19, "As51–In59": 3.75}}, {"eV_higher": 0.11, "net_spin_moment_mu_B": 1, "new_bonds_angstrom": {"As51–As68": 2.47, "In60–In75": 3.04, "As68–As71": 2.47}, "broken_bonds_angstrom": {"In60–As68": 3.75, "As68–In75": 3.22, "As68–Ga80": 4.57}}]}}, {"charge": "−1", "formation_energy_eV": {"HSE06": 4.14, "HISS": 4.73, "r²SCAN": 3.64}, "in_HSE06": {"net_spin_moment_mu_B": 0, "atoms": [{"atom": "As56", "bonds_angstrom": {"Ga48": 2.463, "In58": 2.623, "In41": 2.623}, "bond_angles_degrees": [104.5, 110.6, 111.0], "iao_charge": -0.1, "iao_charge_in_the_clean_stack": -0.17}, {"atom": "As51", "bonds_angstrom": {"Ga47": 2.463, "In59": 2.623, "In43": 2.623}, "bond_angles_degrees": [104.5, 110.5, 111.1], "iao_charge": -0.1, "iao_charge_in_the_clean_stack": -0.17}, {"atom": "As68", "bonds_angstrom": {"Ga80": 2.459, "In60": 2.599, "In75": 2.633}, "bond_angles_degrees": [97.2, 101.0, 102.1], "iao_charge": -0.24, "iao_charge_in_the_clean_stack": -0.17}, {"atom": "As71", "bonds_angstrom": {"Ga79": 2.459, "In57": 2.599, "In73": 2.633}, "bond_angles_degrees": [97.2, 101.0, 102.1], "iao_charge": -0.24, "iao_charge_in_the_clean_stack": -0.17}], "distances_across_the_defect_angstrom": {"As68–As71": 3.53, "As56–As68": 3.7, "As51–As71": 3.7, "As51–As68": 3.98, "As56–As71": 3.98, "As56–As51": 4.04}, "largest_move_of_a_host_atom_angstrom": {"within 5 Å": 0.31, "beyond": 0.06}, "hirshfeld_spins": {"As51": 0.44, "As56": -0.44}, "localised_orbitals": [{"eV": 0.45, "spin": "down", "filling": 0.0, "share_on_the_near_atoms": 0.64, "largest_shares": {"As51": 0.39}}, {"eV": 0.45, "spin": "up", "filling": 0.0, "share_on_the_near_atoms": 0.64, "largest_shares": {"As56": 0.39}}], "included_correction_for_periodic_images_eV": 0.02, "near_atoms_angstrom": {"As68": [-1.15, -1.34, 1.3], "As71": [1.15, 1.34, 1.31], "As56": [1.32, -1.53, -1.45], "As51": [-1.32, 1.53, -1.45], "In75": [-2.84, -0.08, 2.88], "In73": [2.84, 0.08, 2.88], "In41": [2.92, 0.01, -2.85], "In43": [-2.92, -0.01, -2.85], "Ga80": [-0.07, -2.91, 2.86], "Ga79": [0.07, 2.92, 2.86], "In60": [-2.88, -2.9, 0.14], "In57": [2.88, 2.9, 0.14], "In58": [2.93, -2.95, 0.05], "In59": [-2.93, 2.95, 0.05], "Ga48": [-0.01, -2.99, -2.92], "Ga47": [0.01, 2.99, -2.92], "As52": [-1.39, -4.42, -1.43]}}, "change of HSE06's formation energy in a cell of twice the area, eV": 0.12, "higher_forms_without_the_electronic_search": {"HSE06": [{"eV_higher": 0.1, "net_spin_moment_mu_B": 0}], "r²SCAN": [{"eV_higher": 0.01, "net_spin_moment_mu_B": 2}, {"eV_higher": 0.41, "net_spin_moment_mu_B": 0, "new_bonds_angstrom": {"As51–As68": 2.49, "As56–As68": 2.52, "In60–In75": 2.92, "As68–As71": 2.53, "In75–Ga80": 2.79}, "broken_bonds_angstrom": {"In60–As68": 3.76, "As68–In75": 3.46, "As68–Ga80": 4.1, "As69–In75": 3.2}}, {"eV_higher": 0.54, "net_spin_moment_mu_B": 0, "new_bonds_angstrom": {"As51–As71": 2.53, "As56–As71": 2.49, "In57–In73": 2.9, "In57–Ga79": 2.75, "As68–As71": 2.51}, "broken_bonds_angstrom": {"As49–In57": 3.12, "In57–As71": 3.49, "As71–In73": 3.84, "As71–Ga79": 4.1}}, {"eV_higher": 0.57, "net_spin_moment_mu_B": 0, "new_bonds_angstrom": {"As52–As68": 2.54, "As54–As68": 2.51, "As56–In60": 2.87, "In60–As71": 2.79, "In60–In75": 2.89, "In60–Ga80": 2.76, "As68–As70": 2.49}, "broken_bonds_angstrom": {"As52–In60": 4.51, "As54–In60": 4.78, "In60–As68": 3.44, "In60–As70": 5.51, "As68–In75": 3.83, "As68–Ga80": 4.0}}]}}, {"charge": "−2", "formation_energy_eV": {"HSE06": 4.35, "HISS": 5.15, "r²SCAN": 3.69}, "in_HSE06": {"net_spin_moment_mu_B": 1, "atoms": [{"atom": "As56", "bonds_angstrom": {"Ga48": 2.448, "In41": 2.601, "In58": 2.632}, "bond_angles_degrees": [101.1, 106.5, 107.5], "iao_charge": -0.17, "iao_charge_in_the_clean_stack": -0.17}, {"atom": "As51", "bonds_angstrom": {"Ga47": 2.447, "In43": 2.601, "In59": 2.632}, "bond_angles_degrees": [101.1, 106.4, 107.5], "iao_charge": -0.17, "iao_charge_in_the_clean_stack": -0.17}, {"atom": "As68", "bonds_angstrom": {"Ga80": 2.444, "In60": 2.603, "In75": 2.607}, "bond_angles_degrees": [97.5, 100.8, 102.5], "iao_charge": -0.24, "iao_charge_in_the_clean_stack": -0.17}, {"atom": "As71", "bonds_angstrom": {"Ga79": 2.444, "In57": 2.603, "In73": 2.606}, "bond_angles_degrees": [97.5, 100.8, 102.5], "iao_charge": -0.24, "iao_charge_in_the_clean_stack": -0.17}], "distances_across_the_defect_angstrom": {"As68–As71": 3.51, "As56–As68": 3.64, "As51–As71": 3.64, "As56–As51": 3.75, "As51–As68": 3.88, "As56–As71": 3.89}, "largest_move_of_a_host_atom_angstrom": {"within 5 Å": 0.29, "beyond": 0.05}, "hirshfeld_spins": {"As56": 0.26, "As51": 0.26, "As50": 0.06, "As53": 0.06}, "hyperfine_couplings_MHz": [{"atom": "As56", "isotope": "As-75", "isotropic": 315.0, "principal_values": [224.0, 226.9, 494.0]}, {"atom": "As51", "isotope": "As-75", "isotropic": 312.2, "principal_values": [222.7, 225.6, 488.4]}, {"atom": "In58", "isotope": "In-115", "isotropic": -67.1, "principal_values": [-85.9, -82.9, -32.4]}, {"atom": "In59", "isotope": "In-115", "isotropic": -66.3, "principal_values": [-85.1, -82.1, -31.6]}], "localised_orbitals": [{"eV": -0.02, "spin": "down", "filling": 1.0, "share_on_the_near_atoms": 0.38, "largest_shares": {"As68": 0.11, "As71": 0.1, "In57": 0.03, "In60": 0.03}}, {"eV": 0.03, "spin": "up", "filling": 1.0, "share_on_the_near_atoms": 0.34, "largest_shares": {"As71": 0.07, "As68": 0.06, "As51": 0.05, "As56": 0.05}}, {"eV": 0.1, "spin": "up", "filling": 1.0, "share_on_the_near_atoms": 0.34, "largest_shares": {"As51": 0.09, "As56": 0.09, "As50": 0.04, "As53": 0.04}}, {"eV": 0.14, "spin": "down", "filling": 1.0, "share_on_the_near_atoms": 0.47, "largest_shares": {"As51": 0.09, "As56": 0.09, "As71": 0.07, "As68": 0.07}}, {"eV": 0.65, "spin": "down", "filling": 0.0, "share_on_the_near_atoms": 0.63, "largest_shares": {"As56": 0.21, "As51": 0.21, "As50": 0.05, "As53": 0.05}}], "included_correction_for_periodic_images_eV": 0.11, "near_atoms_angstrom": {"As68": [-1.16, -1.32, 1.35], "As71": [1.16, 1.32, 1.35], "As51": [-1.23, 1.42, -1.41], "As56": [1.23, -1.42, -1.41], "In60": [-2.86, -2.87, 0.13], "In57": [2.86, 2.87, 0.13], "In43": [-2.9, 0.05, -2.85], "In41": [2.9, -0.04, -2.85], "In75": [-2.86, -0.1, 2.9], "In73": [2.86, 0.1, 2.9], "In59": [-2.88, 2.89, 0.01], "In58": [2.88, -2.89, 0.01], "Ga80": [-0.1, -2.91, 2.87], "Ga79": [0.1, 2.91, 2.87], "Ga48": [0.04, -2.95, -2.91], "Ga47": [-0.04, 2.95, -2.91], "As52": [-1.37, -4.4, -1.44]}}, "change of HSE06's formation energy in a cell of twice the area, eV": 0.1, "higher_forms_without_the_electronic_search": {"r²SCAN": [{"eV_higher": 1.28, "net_spin_moment_mu_B": 1, "new_bonds_angstrom": {"In43–In59": 2.89, "Ga47–In59": 2.83, "As51–As68": 2.48, "As51–As71": 2.48}, "broken_bonds_angstrom": {"In43–As51": 3.85, "Ga47–As51": 3.96, "As51–In59": 3.05}}]}}, {"charge": "−3", "formation_energy_eV": {"HSE06": 4.88, "HISS": 5.84, "r²SCAN": 4.07}, "in_HSE06": {"net_spin_moment_mu_B": 0, "atoms": [{"atom": "As56", "bonds_angstrom": {"Ga48": 2.43, "In58": 2.59, "In41": 2.59}, "bond_angles_degrees": [98.4, 103.7, 104.0], "iao_charge": -0.24, "iao_charge_in_the_clean_stack": -0.17}, {"atom": "As51", "bonds_angstrom": {"Ga47": 2.43, "In43": 2.59, "In59": 2.59}, "bond_angles_degrees": [98.4, 103.6, 104.0], "iao_charge": -0.24, "iao_charge_in_the_clean_stack": -0.17}, {"atom": "As68", "bonds_angstrom": {"Ga80": 2.439, "In75": 2.597, "In60": 2.606}, "bond_angles_degrees": [97.7, 100.9, 103.9], "iao_charge": -0.22, "iao_charge_in_the_clean_stack": -0.17}, {"atom": "As71", "bonds_angstrom": {"Ga79": 2.439, "In73": 2.597, "In57": 2.606}, "bond_angles_degrees": [97.7, 100.9, 103.9], "iao_charge": -0.22, "iao_charge_in_the_clean_stack": -0.17}], "distances_across_the_defect_angstrom": {"As68–As71": 3.52, "As56–As68": 3.57, "As51–As71": 3.57, "As56–As51": 3.68, "As51–As68": 3.82, "As56–As71": 3.82}, "largest_move_of_a_host_atom_angstrom": {"within 5 Å": 0.28, "beyond": 0.07}, "localised_orbitals": [{"eV": 0.14, "spin": "both", "filling": 1.0, "share_on_the_near_atoms": 0.48, "largest_shares": {"As68": 0.14, "As71": 0.13, "In57": 0.04, "In60": 0.04}}, {"eV": 0.27, "spin": "both", "filling": 1.0, "share_on_the_near_atoms": 0.44, "largest_shares": {"As71": 0.07, "As51": 0.07, "As68": 0.07, "As56": 0.07}}, {"eV": 0.46, "spin": "both", "filling": 1.0, "share_on_the_near_atoms": 0.54, "largest_shares": {"As56": 0.16, "As51": 0.16, "As50": 0.05, "As53": 0.05}}], "included_correction_for_periodic_images_eV": 0.24, "near_atoms_angstrom": {"As68": [-1.16, -1.32, 1.35], "As71": [1.16, 1.32, 1.35], "As51": [-1.19, 1.4, -1.33], "As56": [1.19, -1.4, -1.33], "In43": [-2.87, 0.1, -2.81], "In41": [2.87, -0.1, -2.81], "In60": [-2.85, -2.87, 0.12], "In57": [2.85, 2.87, 0.12], "In75": [-2.87, -0.09, 2.88], "In73": [2.87, 0.09, 2.88], "Ga80": [-0.08, -2.91, 2.85], "Ga79": [0.09, 2.91, 2.85], "In59": [-2.88, 2.9, -0.07], "In58": [2.88, -2.9, -0.07], "Ga47": [-0.11, 2.93, -2.88], "Ga48": [0.11, -2.94, -2.88], "As52": [-1.35, -4.4, -1.45]}}, "change of HSE06's formation energy in a cell of twice the area, eV": 0.01}], "charges_tried_and_not_held": {"r²SCAN": {"+2": "a hole lay in the stack's own filled states, wholly or in part"}}, "agreement_of_the_functionals": {"formation_energies_of_one_sign": "7 of 7"}, "run_times": ["r²SCAN relaxation in our DFT code, 36 runs (191 to 192 atoms): 85 to 1,356 s each on 16 vCPUs (AMD EPYC, AMD EPYC 9755, Intel Xeon, Intel Xeon 6975P-C, Intel Xeon Platinum 8488C).", "search of the defect's forms with the learned potential PET-MAD, 2 runs (191 atoms): 137 to 208 s each on 16 vCPUs (AMD EPYC).", "r²SCAN single point with a search for lower states in our DFT code, 6 runs (191 to 192 atoms): 127 to 675 s each on 32 vCPUs (AMD EPYC, AMD EPYC 9755).", "r²SCAN rough single points on the proposed forms in our DFT code, 8 runs (191 atoms): 158 to 396 s each on 16 vCPUs (AMD EPYC, Intel Xeon, Intel Xeon 6975P-C).", "r²SCAN relaxation in our DFT code, 27 runs (191 atoms): 145 to 1,040 s each on 32 vCPUs (AMD EPYC, AMD EPYC 9755, Intel Xeon).", "relaxations with a learned potential, and not DFT, 11 runs (191 atoms): 3 to 9 s each on one shared H100.", "r²SCAN relaxation in our DFT code, 2 runs (191 to 192 atoms): 13 to 32 s each on one H100.", "r²SCAN single point with a search for lower states in our DFT code (191 atoms): 16 s on one H100.", "HSE06 relaxation in our DFT code (192 atoms): 293 s on 32 vCPUs (AMD EPYC).", "HSE06 single point with a search for lower states in our DFT code (192 atoms): 58 s on one H200.", "HSE06 relaxation in our DFT code, 17 runs (191 to 384 atoms): 20 to 317 s each on one H100.", "HSE06 single point with a search for lower states in our DFT code, 15 runs (191 atoms): 59 to 134 s each on one H100.", "HISS single point with a search for lower states in our DFT code, 8 runs (191 to 192 atoms): 76 to 104 s each on one H100.", "TASK single point with a search for lower states in our DFT code, 7 runs (191 atoms): 16 to 28 s each on one H100.", "TASK single point with a search for lower states in our DFT code (192 atoms): 143 s on 32 vCPUs (AMD EPYC)."]}